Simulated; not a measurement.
{"formula": "MnGaSe3", "space_group": "Cmc2_1", "property": "relaxed structure and formation energy", "method": {"name": "r²SCAN+rVV10", "program": "dft", "known_error": "On layered crystals in our tests, it missed measured formation enthalpies by 0.08 eV per atom and volumes by 1.9% on average. Its competing phases and elements may have used any of our builds. Put on one zero, their energies agreed within 0.13 meV per atom in nine of ten, but about one magnetic run in fifty ended in another state."}, "notes": ["A learned potential took the relaxation's first steps, and DFT finished it. No distortion of lower symmetry was looked for, except any that an order of spins or orbitals brings, so the crystal may be unstable against one.", "The hull is built from a list of measured and predicted phases of these elements, in the same method. Most of those were relaxed by a learned potential and then loosely by DFT, which in a few left the potential's cell as it was.", "In our tests the cohesive energies of 22 transition metals missed by 0.4 eV per atom on average, and a compound carries its elements' errors in proportion.", "The states at the Fermi level are averaged over about 0.1 eV.", "A label such as Se1 counts that element's sites, in the structure's order.", "Without a U, r²SCAN+rVV10 can turn an insulating sulfide or selenide with moments into a metal, as r²SCAN did GaV₄S₈ in our tests, though most such metals had no gap in HSE06 either.", "r²SCAN+rVV10 can give a metal moments that are too large, or that the real one lacks, and can choose the wrong order."], "structure": {"cell": {"a": 3.783, "b": 19.388, "c": 6.225}, "sites": [["Mn", "4a", 0, 0.1688, 0], ["Ga", "4a", 0, 0.3809, 0.0689], ["Se", "4a", 0, 0.0625, 0.7319], ["Se", "4a", 0, 0.2724, 0.2723], ["Se", "4a", 0, 0.3931, 0.6911]], "relaxed_in": "r²SCAN+rVV10", "before_relaxation": {"source": "a calculated one from the Alexandria database", "space_group": "Cmc2_1", "cell": {"a": 3.818, "b": 20.658, "c": 6.269}, "sites": [["Mn", "4a", 0, 0.1732, 0], ["Ga", "4a", 0, 0.373, 0.0698], ["Se", "4a", 0, 0.073, 0.7351], ["Se", "4a", 0, 0.2702, 0.2756], ["Se", "4a", 0, 0.3846, 0.6886]]}}, "values": {"formation_energy_eV_per_atom": -0.719, "energy_above_hull_meV_per_atom": 26, "cohesive_energy_eV_per_atom": 3.64, "band_gap_eV": 0.0, "states_at_fermi_level_per_eV_per_atom": 0.25, "unenhanced_sommerfeld_coefficient_mJ_per_K2_per_mol_of_atoms": 0.59, "density_g_per_cm3": 5.26, "volume_Å3_per_atom": 22.83, "magnetic_order": "ferromagnetic", "kind_of_order_is_decided_in_this_method": true, "net_moment_μB_per_formula_unit": 4.0, "dimensions_of_bonding": 2, "is_polar": true, "nearest_neighbours_Å": {"Ga–Se": 2.36, "Mn–Se": 2.54}, "neighbours": {"Mn": "6 Se at 2.54 to 2.65 Å [MnSe₆ octahedron, angles 85 to 96°]", "Ga": "4 Se (1 at 2.36, 2 at 2.41 and 1 at 2.46 Å) [GaSe₄ tetrahedron, angles 100 to 127°]", "Se1": "2 Ga at 2.41 Å (103° apart) and 1 Mn at 2.65 Å", "Se2": "1 Ga at 2.46 Å and 3 Mn (2 at 2.62 and 1 at 2.63 Å)", "Se3": "1 Ga at 2.36 Å and 2 Mn at 2.54 Å"}, "shortest_distances_of_other_pairs_Å": {"Mn–Ga": 3.42, "Mn–Mn": 3.78, "Ga–Ga": 3.78}, "lowest_mixture_of_other_formulas": [{"formula": "MnGa2Se4", "space_group": "I-4", "share_of_atoms": 0.7, "formation_energy_eV_per_atom": -0.77, "structure_is_from": "the Materials Project"}, {"formula": "MnSe2", "space_group": "P-3m1", "share_of_atoms": 0.3, "formation_energy_eV_per_atom": -0.685, "structure_is_by_analogy": true}], "energy_above_that_mixture_meV_per_atom": 26}, "notes_on_the_results": {"notes": ["Through its 6 Se, Mn shares edges with 2 Mn and 2 Ga, and corners with 4 Mn (Mn–Se–Mn 133°) and 3 Ga. Through its 4 Se, Ga shares edges with 2 Mn, and corners with 3 Mn and 2 Ga (Ga–Se–Ga 103°).", "The strongest bonds, judged by their lengths, form layers, and the shortest contact between those is Se–Se at 3.80 Å.", "The formation energy is relative to antiferromagnetic δ-Mn (lower in r²SCAN+rVV10 than its usual form), α-Ga and trigonal Se.", "The MnSe₂ in the mixture lies 50 meV per atom below a measured form, which is in space group Pa-3 (COD 1010097).", "Another structure of this formula, one built by analogy with a form of GaCrSe₃, in space group Pnma, lies 8 meV per atom above the crystal.", "It has no gap, as the valence and conduction bands overlap, by at least 0.55 eV."]}, "run_times": {"relaxation_and_ground_state": ["The learned potential PET-OMat, first guess at the structure, which DFT may not use (10 atoms): 9 s on 4 vCPUs (AMD EPYC).", "r²SCAN+rVV10 single point (10 atoms, 40 k-points, spin-polarised): 20 s on 4 vCPUs (AMD EPYC).", "r²SCAN+rVV10 single point, 11 runs (spin-polarised, light settings): from 13 s (10 atoms, 240 k-points) to 78 s (40 atoms, 80 k-points) on 16 vCPUs (AMD EPYC), summing to 4.9 min.", "r²SCAN+rVV10 relaxation, 3 runs (spin-polarised): from 29 s (10 atoms, 400 k-points, 2 steps) to 68 s (20 atoms, 200 k-points, 5 steps) on 16 vCPUs (AMD EPYC), summing to 2.3 min.", "r²SCAN+rVV10 single point with band energies, 3 runs (10 atoms, 400 k-points, spin-polarised): from 24 s (bands at 31 k-points) to 47 s (bands at 186 k-points) on 16 vCPUs (AMD EPYC), summing to 98 s.", "Together these used 2.4 vCPU-hours."]}}